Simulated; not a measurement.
{"formula": "CaYRh4Ge4", "space_group": "P4/mmm", "property": "orbital make-up of the electronic states", "method": {"name": "r²SCAN, with Löwdin's projections of the states", "program": "our DFT code", "known_error": "In our tests on 61 crystals, our DFT code and VASP agreed within 0.05 eV on a centre and 1 point on a share nine times in ten, but another choice of orbitals often changes a share by 10 to 60% of itself, and typically moves a centre by 0.1 eV, or by 0.3 for an early metal's d and 0.7 for a metal's p."}, "notes": ["Our DFT code projects the states on free atoms' orbitals, made orthogonal by Löwdin's method, and our own script averages over energy, so counts and shares are approximate.", "A shell's centre is the mean energy of the middle 80% of its filled states, over all its element's atoms, and its marks are the means around their 10% and 90% points. Its count includes its share of the bonds, so a formally empty shell has one too.", "Energies are from the Fermi level, and states are counted down to −12 eV, or −17 for Y 4d, Ge 4s and Ge 4p. A shell may have gaps between its marks, so its centre is a mean and needn't be a level. Weight in a distant band can pull a mark far out, and the centre too.", "Densities of states are of both spins, and are converged to about 5%, except beside narrow peaks and in dips. Those at the Fermi level are averaged over about 0.1 eV, so beside a steep edge they take in its tail.", "The rest of the states lies in shells that aren't named, such as most elements' outer s, or in no orbital, as between the atoms. Most metals' empty p shells aren't projected on, so their neighbours' counts and shares take in part of that weight.", "The empty d shell of Ca is projected on for the shares, and not for the counts.", "The d shells of Ca and Y are wide enough to take in part of the neighbours' states, so their weight in the filled states and at the Fermi level can be too high."], "structure": {"cell": {"a": 4.128, "c": 10.344}, "sites": [["Ca", "1a", 0, 0, 0], ["Y", "1d", 0.5, 0.5, 0.5], ["Rh", "4i", 0, 0.5, 0.2532], ["Ge", "2g", 0, 0, 0.3775], ["Ge", "2h", 0.5, 0.5, 0.1261]], "relaxed_in": "r²SCAN", "starting_structure": "a calculated one, made by putting other elements into a structure from the Materials Project or the Crystallography Open Database and relaxing it with the learned potential PET-OMat"}, "values": {"filled_shells": {"Y 4d": {"electrons_per_atom": 2.0, "centre_eV": -2.9, "lower_mark_eV": -8.2, "upper_mark_eV": -0.3}, "Rh 4d": {"electrons_per_atom": 8.4, "centre_eV": -3.08, "lower_mark_eV": -5.2, "upper_mark_eV": -1.4}, "Ge 4s": {"electrons_per_atom": 1.4, "centre_eV": -9.51, "lower_mark_eV": -11.0, "upper_mark_eV": -4.4}, "Ge 4p": {"electrons_per_atom": 2.9, "centre_eV": -3.84, "lower_mark_eV": -6.3, "upper_mark_eV": -1.1}}, "states_at_the_fermi_level_per_eV_per_atom": 0.4, "mean_states_per_eV_per_atom_in_ranges_from_the_fermi_level": {"−1.5 to 0 eV": 0.42, "−0.3 to 0 eV": 0.37, "0 to 0.3 eV": 0.44, "0 to 1.5 eV": 0.51}, "shares_at_the_fermi_level_percent": {"Rh 4d": 39, "Ge 4p": 22, "Y 4d": 21, "Ca 3d": 6, "Ge 4s": 3, "the rest": 8}, "states_at_the_fermi_level_per_eV_per_atom_of_its_element": {"Ca 3d": 0.24, "Y 4d": 0.86, "Rh 4d": 0.39, "Ge 4s": 0.031, "Ge 4p": 0.22}}, "ground_state": {"method": "r²SCAN", "program": "our DFT code", "energy_above_hull_meV_per_atom": 3, "magnetic_order": "none"}, "notes_on_the_results": {"notes": ["Within 1.5 eV of the Fermi level the density of states, per eV and atom and averaged over about 0.1 eV, is highest (0.78) at +0.80 eV. It stays above half of that from −0.13 to +1.23 eV. Within 1.5 eV of the Fermi level it is lowest (0.28) at −0.40 eV."]}, "run_times": {"this_property": ["Our DFT code, r²SCAN single point with density of states, 2 runs (10 atoms, 324 k-points, 1,792-point k-mesh for the density of states): 14 to 18 s each on 16 vCPUs (AMD EPYC).", "Of these, the runs added for the analysis of the shells (methods run: r²SCAN) used 4.8 vCPU-minutes.", "Of these, the runs added for the analysis of the Fermi level (methods run: r²SCAN) used 3.7 vCPU-minutes.", "A calculation may also rest on runs that weren't added for it."]}}